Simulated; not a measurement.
{"material": "amorphous Ta₅₈Y₃₄Zr₈ oxide", "nominal_atomic_percent": {"O": 67.95, "Ta": 18.59, "Y": 10.9, "Zr": 2.56}, "how_its_cells_were_made": "The learned potential PET-MAD-S 1.6 cooled 6 melts of about 102 atoms (starting temperature 4300 to 4500 K) at 94 to 99 K/ps, with its pressure corrected to DFT's, to 45% of their starting temperature, and then to 300 K in a few ps. VASP, in r²SCAN+rVV10 without spin, then relaxed each glass's atoms and volume at 0 K. Springs kept the hot anions from pairing. So fast a quench leaves more disorder than a real glass has, and the composition may really crystallise or unmix.", "cell": "Number 4 of 6. One cell's values scatter about the glass's.", "atoms_in_the_cell": {"O": 68, "Ta": 19, "Y": 11, "Zr": 2}, "structure": {"method": "A learned potential's quench, last relaxed in r²SCAN+rVV10 by our DFT code.", "cubic_cell_side_angstrom": 11.073, "positions_angstrom": {"O": [[7.69, 0.11, 8.91], [2.08, 8.07, 3.79], [4.2, 1.54, 9.76], [2.34, 11.06, 4.34], [6.44, 9.87, 6.76], [10.8, 6.51, 3.03], [10.24, 3.12, 6.88], [0.87, 7.73, 8.94], [5.14, 3.26, 2.23], [2.13, 5.9, 5.59], [2.66, 0.13, 8.37], [7.75, 5.05, 10.17], [10.21, 8.84, 1.46], [4.58, 3.19, 5.17], [7.83, 7.52, 3.43], [4.66, 8.33, 1.55], [10.25, 5.56, 5.74], [7.97, 4.86, 7.14], [2.97, 2.32, 3.04], [6.55, 5.94, 1.45], [6.78, 1.69, 3.72], [5.55, 10.69, 10.13], [3.34, 8.1, 6.75], [5.75, 1.38, 7.34], [4.73, 6.81, 10.21], [7.2, 9.59, 1.43], [8.37, 7.84, 6.55], [0.88, 1.34, 1.77], [2.98, 10.86, 0.67], [1.07, 10.08, 2.44], [7.28, 1.47, 10.91], [2.01, 3.37, 5.4], [7.43, 8.69, 9.56], [3.55, 5.55, 7.96], [4.85, 0.52, 5.06], [9.2, 10.61, 10.74], [0.83, 0.48, 6.5], [5.87, 7.31, 7.59], [5.73, 3.4, 9.51], [10.44, 0.65, 4.64], [2.48, 2.97, 0.35], [4.6, 5.82, 5.41], [3.33, 3.03, 7.54], [0.78, 9.05, 6.26], [7.69, 5.02, 4.46], [9.81, 9.15, 8.2], [10.12, 5.91, 8.81], [4.35, 4.68, 0.33], [8.73, 10.92, 6.59], [1.34, 7.35, 0.76], [10.04, 3.26, 9.74], [5.02, 8.14, 4.48], [8.37, 3.62, 1.73], [1.43, 4.37, 2.25], [3.64, 8.97, 9.32], [1.48, 4.97, 10.09], [9.34, 0.03, 2.33], [10.49, 8.98, 4.06], [10.07, 1.63, 0.44], [7.98, 2.57, 8.65], [10.32, 0.83, 8.46], [4.47, 0.43, 2.54], [9.98, 3.68, 3.94], [7.35, 10.23, 4.19], [0.76, 10.46, 10.59], [8.41, 2.15, 5.54], [3.69, 5.78, 2.43], [10.3, 5.61, 0.47]], "Ta": [[8.79, 4.48, 8.86], [3.6, 10.74, 9.97], [4.28, 7.3, 8.41], [2.47, 0.5, 2.38], [10.78, 10.87, 1.0], [7.33, 10.14, 10.71], [0.65, 7.97, 2.39], [0.64, 10.27, 4.84], [3.38, 4.39, 6.19], [4.85, 6.57, 1.05], [10.06, 1.29, 6.53], [4.95, 2.01, 3.71], [8.94, 4.18, 5.6], [9.11, 1.45, 9.82], [6.08, 1.59, 9.15], [3.24, 3.93, 1.8], [3.39, 7.36, 5.08], [7.97, 9.3, 7.72], [0.41, 6.43, 10.29]], "Y": [[5.52, 9.65, 3.01], [3.12, 1.18, 6.44], [0.73, 4.79, 4.28], [3.5, 3.79, 9.57], [0.73, 10.0, 8.44], [6.72, 6.85, 5.39], [0.27, 3.49, 0.54], [6.57, 3.78, 0.52], [8.68, 5.67, 2.39], [10.54, 7.33, 7.08], [8.86, 1.98, 3.08]], "Zr": [[8.71, 9.27, 3.08], [6.86, 0.5, 5.74]]}}, "density": {"method": "The volume that VASP's r²SCAN+rVV10 gave after the learned potential's quench.", "known_error": "It was 4% from the measured density (root mean square) in 45 oxide glasses and dense films.", "g_per_cm3": 6.96}, "thermal_conductivity": {"method": "Calculated by the harmonic theory of Allen and Feldman, in r²SCAN+rVV10 without spin, by our plane-wave PAW DFT code. That relaxed the cell's atoms again at its volume, to 0.003 eV/Å, and found its force constants by perturbation theory, at 500 eV and Γ. They were interpolated to 4×4×4 wavevectors, with the long-ranged forces of the Born charges. A mode's diffusivity sums its couplings to the others by the heat flux, and we gave that sum's delta function a Gaussian's standard deviation of 1.1 meV, which is four spacings of the lower half of the modes. The modes have Bose–Einstein statistics, and the structure is frozen at every temperature. Anharmonicity, the long free paths of sound waves, any electrons' heat and a film's interfaces are left out.", "known_error": "It usually reads low, and it failed its check on films. For about 55 bulk oxide glasses at room temperature, it gave a median 0.8 of the measured value, and 0.65 to 1.1 for eight in ten. About a quarter of those were measured as diffusivities, which we multiplied by our own heat capacities. For 19 oxide and nitride films the median was 0.8 too, but that range was 0.5 to 1.6, and it predicted the changes between one laboratory's films no better than assuming none. In–Zn and In–Ga–Zn oxides read 0.45 to 0.75, and no oxide of Hf or Zr could be checked. Other temperatures are nearly unchecked, and the cold values can be much lower still, as Si₃N₄'s was at 100 K.", "cautions": ["Some of these results are doubtful; see the notes after them."], "at_300_k_w_per_m_k": 0.737, "along_x_y_and_z_at_300_k_w_per_m_k": [0.703, 0.727, 0.782], "by_temperature_w_per_m_k": {"100 K": 0.392, "150 K": 0.523, "200 K": 0.617, "250 K": 0.687, "300 K": 0.737, "400 K": 0.802, "500 K": 0.839, "600 K": 0.862}, "notes_on_the_results": {"cautions": ["In this cell, some interpolated modes away from Γ are imaginary, and are left out."]}}, "dielectric_response": {"method": "Perturbation theory in r²SCAN+rVV10 by our DFT code, on a shifted 2×2×2 mesh, with the ions' part from the harmonic modes at Γ. One soft mode can dominate that part in a cell.", "known_error": "These weren't themselves checked against measurements. In 356 oxide cells both constants were a median 2% above those of a method in VASP, whose static constant erred by about 25% against measured oxides. That one was 1.6 to 1.8 times too high for five of nine films with much La or Zr, and only 0.4 to 0.6 of the four highest measured constants, those of Nb₂O₅, SrTa₂O₆, LaLuO₃ and a bismuth borate.", "electronic_dielectric_constant": 4.11, "static_dielectric_constant": 19.8, "mean_born_charges_e": {"O": -2.36, "Ta": 5.51, "Y": 4.12, "Zr": 5.31}}, "run_times": ["r²SCAN+rVV10 relaxation, perturbation theory with a field and Allen–Feldman sums in our DFT code (100 atoms): 566 s on 16 vCPUs (AMD EPYC)."]}